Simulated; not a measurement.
{"formula": "NiRh3", "space_group": "I4/mmm", "property": "Bader charges", "method": {"name": "r²SCAN, with Bader's analysis of the density", "program": "our DFT code", "known_error": "In our tests on over 100 crystals, our DFT code's and VASP's mean charges of an element differed by 0.01 e in the median, and by about 0.3 e at most, in perchlorates, where our DFT code's match a calculation with all the electrons."}, "notes": ["A Bader charge is not an oxidation state: in a salt it's usually smaller, and in an alloy it also counts how the atoms share the space.", "Our own script averages the atoms' charges, and gives any maximum of the density on a bond between two like atoms of a non-metal or metalloid to those atoms.", "Electrons between the atoms, as in an electride, count as an atom's unless the density has a maximum there.", "The remaining notes are on the crystal's structure and ground state.", "r²SCAN can give a metal moments that are too large, or that the real one lacks, and can choose the wrong order."], "values": {"mean_charges_e": {"Ni": 0.25, "Rh": -0.08}, "mean_basin_volumes_Å3": {"Ni": 10.3, "Rh": 14.0}}, "structure": {"cell": {"a": 3.737, "c": 7.485}, "sites": [["Ni", "2a", 0, 0, 0], ["Rh", "2b", 0, 0, 0.5], ["Rh", "4d", 0, 0.5, 0.25]], "relaxed_in": "r²SCAN", "starting_structure": "a calculated one from the Open Quantum Materials Database"}, "ground_state": {"method": "r²SCAN", "program": "our DFT code", "energy_above_hull_meV_per_atom": 16, "magnetic_order": "ferromagnetic"}, "run_times": {"this_property": ["Our DFT code, r²SCAN single point with Bader charges (4 atoms, 3,888 k-points, spin-polarised): 63 s on 4 vCPUs (AMD EPYC)."]}}